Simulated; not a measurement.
{"property": "XPS core-level shifts at a defect", "host": "orthorhombic Si₂N₂O", "formula": "Si2N2O", "space_group": "Cmc2_1", "defect": "P on a site of Si", "symbol": "P_Si(-1)", "charge": -1, "series": ["Core-level shifts of P in orthorhombic Si₂N₂O", "Core-level shifts of the host's atoms around a guest on a site of Si in orthorhombic Si₂N₂O"], "method": "Every value is calculated by DFT, and not measured, in the plane-wave PAW program VASP 6.6.1. The cell has 160 sites, on a lattice from r²SCAN in our DFT code, with one mean-value k-point, a cutoff of 410 eV and the PAW files N, O, P_GW and Si_GW. The start is the lowest state of this charge in an earlier search of many sites, shapes and spins, in r²SCAN and HSE06. Its relaxation is in the meta-GGA r²SCAN, as a closed shell. That state's bonds, charges and core levels are used to choose at most three atoms, within 5.5 Å of the defect. On that structure, r²SCAN, the screened hybrid HSE06 and the GGA PBEsol give each one's binding energy as the difference of two total energies (ΔSCF), without and with a whole core hole. Its electron leaves the cell, the valence electrons relax, and the atoms and the other core electrons are held. The hole has no spin, and there is no spin–orbit coupling. Such an energy holds a constant of the PAW file, so only its shift is given, from a reference in the same supercell. Our own code aligns each cell with the perfect one by its far atoms' core levels, and takes out the potential of a charged defect's images, as Kumagai and Oba's point charges (Phys. Rev. B 89, 195205) in the crystal's calculated static permittivity. Bader charges are from critic2, with the smooth valence density summed in the whole density's basins, so they can differ from all-electron ones. The warm-ups start from neutral atoms' density, which in a charged cell draws a harmless warning from VASP's mixer (BRMIX).", "definitions": "A positive shift is to a higher binding energy. It's that between two peaks of one sample, with one Fermi level, in the limit of few defects. A defect that moves the Fermi level also moves all the peaks together, which isn't counted. A charged defect's own potential is counted, with no screening by free carriers or by a nearby defect of the other sign. The initial-state part is from the Kohn–Sham core level in the ground state, and the screening part is the rest, which is negative where the electrons screen the hole better than at the reference. The final state is the one that an SCF with a closed shell reached, and there are no satellites, widths or intensities. Few atoms lie beside a dilute defect, so a shift doesn't show that its peak could be seen. A small v is a vacancy.", "lab_check": "This method missed its lab check, whose mark was a mean miss of 25%. On 36 shifts of a host's atom with one or two known bonds changed, r²SCAN's mean miss was 0.63 eV, or 56% of the measured shifts' mean size (59% in HSE06 and 52% in PBEsol). Of the 34 that were measured at 0.3 eV or more, it gave 33 the right sign and 1 almost no shift, but it gave the smaller shift of Si–H in silicon the wrong sign. All are lines of O, C, Si, Ge or As, so no metal's line was checked, and none was measured at a lone defect in a bulk crystal. They are of the same bond at a surface, at an interface or in a film, where its strain, screening and charge differ. Our shift was too large in 13 of the 14 where our defect was charged (mostly O–H), and too small in 15 of the 22 where it was neutral. On 6 shifts between two forms of a guest, mostly in heavily doped or implanted samples, r²SCAN's mean miss was 2.55 eV (89%), with every sign right. Most of that miss is from two shifts in SiO₂ between forms of opposite charge, which it made about 2.5 times too large.", "known_error": "In our tests in r²SCAN, a cell about twice as large moved 35 shifts at 16 charged defects by a mean 0.02 eV (1.5% of their mean size) and at most 0.08, and 12 shifts at 6 neutral ones by a mean 0.04 eV (6%) and at most 0.15, at a deep defect in silicon. A cutoff of 600 eV with harder PAW files for the light elements moved 20 shifts by a mean 0.01 eV (0.7%). Like atoms' core levels in the perfect cells differ by up to 0.04 eV, and mostly by under 0.01, so a shift of under 0.1 eV means little. Searching 61 defects again, with three times the random moves, found a lower state at 7 of their 183 stable charges (4%).", "notes": ["In our tests on a few gas molecules, the frozen core of this PAW file for P made P 2p shifts about 8% larger than all-electron ΔSCF's in PySCF."], "lines": [{"line": "P 2p", "atom": "P1", "which": "the defect's own P", "neighbours_in_r²SCAN": "1 O at 1.61 Å and 2 N at 1.76 to 1.78 Å", "Bader_charge_in_r²SCAN_e": 2.1, "against": "the line of P_Si(+1) in the same crystal", "shift_eV": {"r²SCAN": -3.89, "HSE06": -3.9, "PBEsol": -3.66}, "agreement_between_methods": "The three methods agree on the sign. They span 0.24 eV, or 6% of their mean size.", "parts_in_r²SCAN_eV": {"initial_state": -3.82, "screening": -0.07}, "alignment_and_images_included_in_r²SCAN_eV": -1.07, "reference_sites_in_r²SCAN": [{"neighbours": "1 O at 1.56 Å and 3 N at 1.64 to 1.65 Å", "Bader_charge_e": 3.56}]}, {"line": "O 1s", "atom": "O2", "which": "the O whose bonds the defect changes most, or one of several such, which is on or near a site of its own, 1.6 Å from the nearest part of the defect", "neighbours_in_r²SCAN": "1 P at 1.61 Å and 1 Si at 1.65 Å", "Bader_charge_in_r²SCAN_e": -1.59, "against": "the line of O in the perfect crystal", "shift_eV": {"r²SCAN": -0.58, "HSE06": -0.57, "PBEsol": -0.55}, "agreement_between_methods": "The three methods agree on the sign. They span 0.03 eV, or 5% of their mean size.", "parts_in_r²SCAN_eV": {"initial_state": -0.23, "screening": -0.35}, "alignment_and_images_included_in_r²SCAN_eV": -0.52, "reference_sites_in_r²SCAN": [{"neighbours": "2 Si at 1.63 Å", "Bader_charge_e": -1.64}]}, {"line": "N 1s", "atom": "N3", "which": "the N whose bonds the defect changes most, or one of several such, which is on or near a site of its own, 1.7 Å from the nearest part of the defect", "neighbours_in_r²SCAN": "2 Si at 1.73 to 1.74 Å and 1 P at 1.76 Å", "Bader_charge_in_r²SCAN_e": -2.21, "against": "the line of N in the perfect crystal", "shift_eV": {"r²SCAN": -0.77, "HSE06": -0.78, "PBEsol": -0.77}, "agreement_between_methods": "The three methods agree on the sign. They span 0.01 eV, or 1% of their mean size.", "parts_in_r²SCAN_eV": {"initial_state": -0.44, "screening": -0.33}, "alignment_and_images_included_in_r²SCAN_eV": -0.52, "reference_sites_in_r²SCAN": [{"neighbours": "3 Si at 1.72 to 1.73 Å", "Bader_charge_e": -2.31}]}], "structure_in_r²SCAN": {"shape": "One P lies between the sites, with 1 O at 1.61 Å and 2 N at 1.76 to 1.78 Å. A 4-fold site of Si is empty, 1.21 Å from the P.", "largest_force_eV_per_Å": 0.02, "triplet_above_the_closed_shell_at_this_structure_and_k_point_eV": 4.19, "nearest_and_most_shifted_atoms": {"columns": "atom, x, y and z (Å from the defect's middle), Bader charge (e), and initial-state shift (eV; N 1s, O 1s, P 2p and Si 2p) from its own site in the perfect crystal, or for one of the defect's own atoms from its reference", "rows": ["P1 0.288 0.489 -0.211 +2.10 -3.82", "O2 1.293 -0.484 0.580 -1.59 -0.23", "N3 -1.041 0.840 0.887 -2.21 -0.44", "N4 -0.531 -0.469 -1.469 -2.19 -0.42", "N5 -0.724 -2.065 1.004 -2.21 -3.27", "Si6 -1.610 2.329 0.197 +3.12 -0.49", "N7 -1.341 2.209 -1.512 -2.29 -0.38", "Si8 -1.605 0.647 -2.237 +3.12 -0.51", "Si9 -0.287 -2.069 -2.104 +3.12 -0.53", "Si10 -1.484 0.553 2.535 +3.12 -0.51", "Si11 2.907 -0.541 0.242 +3.11 -0.43", "Si12 -0.290 -2.166 2.560 +3.11 -1.77", "Si13 -1.592 -3.210 0.265 +3.11 -1.84", "N14 -0.623 -0.652 3.386 -2.31 -0.92", "O15 1.245 3.085 -1.995 -1.64 -0.48", "O16 1.288 -2.462 -1.956 -1.64 -0.60", "O17 1.299 -2.486 2.911 -1.64 -0.96", "O18 -3.204 -2.948 0.418 -1.65 -1.07", "N19 -1.176 -3.420 3.426 -2.31 -1.02", "N20 -1.304 -4.813 0.957 -2.31 -0.96"]}, "references": {"P_Si(+1)": "One P lies on a 4-fold site of Si, with 1 O at 1.56 Å and 3 N at 1.64 to 1.65 Å."}, "primitive_cell_Å": ["0.0000 0.0000 4.8559", "4.4423 2.7505 0.0000", "-4.4423 2.7505 0.0000"], "supercell_matrix": [[-2, 2, 1], [-2, -2, -1], [0, -2, 1]], "nearest_image_Å": 13.5}, "run_times": ["r²SCAN relaxation in VASP, with core levels and a triplet's single point, 2 runs (160 atoms): 874 to 976 s each on 16 vCPUs (AMD EPYC).", "r²SCAN relaxation of the perfect cell in VASP, with core levels (160 atoms): 292 s on 16 vCPUs (AMD EPYC).", "r²SCAN single point in VASP, and its Bader charges in critic2, 3 runs (160 atoms): 244 to 393 s each on 16 vCPUs (AMD EPYC).", "r²SCAN single points without a core hole and with each, in VASP, from a semilocal warm-up, 4 runs (160 atoms): 330 to 745 s each on 16 vCPUs (AMD EPYC).", "HSE06 single point without a core hole, in VASP, from a semilocal warm-up, 3 runs (160 atoms): 544 to 838 s each on 16 vCPUs (AMD EPYC, Intel Xeon).", "HSE06 single point with a core hole, in VASP, from a semilocal warm-up, 6 runs (160 atoms): 528 to 1,158 s each on 16 vCPUs (AMD EPYC, Intel Xeon).", "PBEsol single points without a core hole and with each, in VASP, from a semilocal warm-up, 4 runs (160 atoms): 149 to 437 s each on 16 vCPUs (AMD EPYC).", "PBEsol single point without a core hole, in VASP, from a semilocal warm-up (160 atoms): 70 s on 16 vCPUs (AMD EPYC)."]}